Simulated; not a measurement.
{"formula": "Cs3Ag2CuF9", "space_group": "C2/m", "property": "a calculation that gave no result", "of": {"calculation": "a fit to the energies of spin orders", "settings": {"transition": "Néel"}}, "method": {"name": "a fit to the energies of spin orders, for the crystal as relaxed in r²SCAN+U (U = 3 eV on Cu)", "program": "The DFT code for the ground state"}, "notes": ["The remaining notes are on the crystal's structure and ground state.", "r²SCAN+U can choose the wrong magnetic order, or give one to a crystal that really has none.", "Where Cu is beyond divalent, the gap and the moments can be false: r²SCAN with a U gave both to LaCuO₃, whose films are paramagnetic metals (Wang et al., arXiv:2504.07369, 2025).", "With a U, an order of the d orbitals can distort a crystal far more than it really does."], "caution": "The crystal's structure or ground state is in some doubt; see the notes after the results.", "structure": {"cell": {"a": 10.736, "b": 6.139, "c": 7.567, "beta": 90.63}, "sites": [["Cs", "2a", 0, 0, 0], ["Cs", "4i", 0.331, 0, 0.6647], ["Ag", "4i", 0.3382, 0, 0.1723], ["Cu", "2c", 0, 0, 0.5], ["F", "2b", 0, 0.5, 0], ["F", "4e", 0.25, 0.25, 0], ["F", "4i", 0.1751, 0, 0.331], ["F", "8j", 0.0717, 0.2238, 0.6499]], "relaxed_in": "r²SCAN+U (U = 3 eV on Cu)", "starting_structure": "a calculated one from the Alexandria database"}, "ground_state": {"method": "r²SCAN+U", "program": "dft", "energy_above_hull_meV_per_atom": 19, "magnetic_order": "antiferromagnetic", "kind_of_order_is_decided_in_this_method": false}, "notes_on_the_results": {"notes": ["The calculation in r²SCAN+U (U = 3 eV on Cu) gave no ordering temperature. The couplings were to be fitted to the energies of collinear orders. 13 runs were made, in cells of up to 60 atoms, of which 11 are left out, for moments that changed their sizes or directions. The k-meshes have 45 points. That leaves too few to fix the couplings, so there are no values. Spins that turn over or change size with their order don't follow a Heisenberg model.", "The remaining notes are on the crystal's structure and ground state.", "The crystal's relaxation began in space group P-3m1 with 15 atoms in the primitive cell, and didn't keep that symmetry.", "The magnetic order is undecided, since the orders that were compared may have ended in different structures or states.", "Against the structure on which the magnetic orders were first compared, the lowest one's relaxation strains the crystal by up to 1.0% and shifts atoms by up to 0.31 Å.", "The crystal has moments on Ag, which has no U, and in our tests on such compounds so narrow a gap in r²SCAN+U was typically a seventh of HSE06's."]}, "run_times": {"this_calculation": ["r²SCAN+U single point, 13 runs (spin-polarised): from 24 s (30 atoms, 45 k-points) to 5.8 min (60 atoms, 3×3×3 k-mesh) on 16 vCPUs (Intel Xeon), summing to 21 min."]}}